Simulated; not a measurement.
{"formula": "Ti2MnCo3", "space_group": "Cmmm", "property": "relaxed structure and formation energy", "method": {"name": "r²SCAN", "program": "dft", "known_error": "On magnetic metals in our tests, it missed measured formation enthalpies by 0.08 eV per atom and volumes by 2% on average. Its competing phases and elements may have used any of our builds. Put on one zero, their energies agreed within 0.13 meV per atom in nine of ten, but about one magnetic run in fifty ended in another state."}, "notes": ["A learned potential took the relaxation's first steps, and DFT finished it. No distortion of lower symmetry was looked for, except any that an order of spins or orbitals brings, so the crystal may be unstable against one.", "The hull is built from a list of measured and predicted phases of these elements, in the same method. Most of those were relaxed by a learned potential and then loosely by DFT, which in a few left the potential's cell as it was.", "In our tests the cohesive energies of 22 transition metals missed by 0.4 eV per atom on average, and a compound carries its elements' errors in proportion.", "The states at the Fermi level are averaged over about 0.1 eV.", "A label such as Co1 counts that element's sites, in the structure's order.", "The formation energy is relative to ω-Ti (lower in r²SCAN than its usual form), antiferromagnetic δ-Mn (lower in r²SCAN than its usual form) and ferromagnetic fcc Co (lower in r²SCAN than its usual form).", "r²SCAN puts the magnetic metals Cr, Fe and Co too low in energy beside many of their compounds, so one that has been made can seem unstable, most of all where that element is among its competing phases. In our tests, the formation energies of CoSb, Co₂P, Zr₂Co, HfCo₂, FeGe, FeSi and Cr₃Si lay about 0.1 to 0.2 eV per atom above measured ones, but those of Pt's alloys with Cr or Fe (CrPt₃, FePt, FePt₃ and Fe₃Pt) lay about as far below.", "r²SCAN can give a metal moments that are too large, or that the real one lacks, and can choose the wrong order."], "values": {"formation_energy_eV_per_atom": -0.394, "energy_above_hull_meV_per_atom": 6, "cohesive_energy_eV_per_atom": 4.86, "band_gap_eV": 0.0, "states_at_fermi_level_per_eV_per_atom": 0.31, "unenhanced_sommerfeld_coefficient_mJ_per_K2_per_mol_of_atoms": 0.72, "density_g_per_cm3": 7.08, "volume_Å3_per_atom": 12.8, "magnetic_order": "ferromagnetic", "kind_of_order_is_decided_in_this_method": true, "net_moment_μB_per_formula_unit": 5.92, "dimensions_of_bonding": 3, "is_polar": false, "nearest_neighbours_Å": {"Ti–Co": 2.52, "Mn–Co": 2.55}, "neighbours": {"Ti": "8 Co (2 at 2.52, 4 at 2.55 and 2 at 2.57 Å), 2 Mn at 2.90 Å and 4 Ti at 2.99 Å", "Mn": "8 Co (4 at 2.55 and 4 at 2.57 Å), 4 Ti at 2.90 Å and 2 Mn at 2.99 Å", "Co1": "4 Ti at 2.52 Å, 4 Mn at 2.55 Å and 6 Co (4 at 2.94 and 2 at 2.99 Å)", "Co2": "6 Ti (4 at 2.55 and 2 at 2.57 Å), 2 Mn at 2.57 Å and 6 Co (2 at 2.90, 2 at 2.94 and 2 at 2.99 Å)"}, "lowest_mixture_of_other_formulas": [{"formula": "Ti3MnCo4", "space_group": "R-3m", "share_of_atoms": 0.667, "formation_energy_eV_per_atom": -0.407, "structure_is_from": "Alexandria"}, {"formula": "TiMnCo2", "space_group": "Fm-3m", "share_of_atoms": 0.333, "formation_energy_eV_per_atom": -0.378, "structure_is_from": "the Materials Project"}], "energy_above_that_mixture_meV_per_atom": 3}, "structure": {"cell": {"a": 4.137, "b": 12.427, "c": 2.987}, "sites": [["Ti", "4i", 0, 0.3368, 0], ["Mn", "2a", 0, 0, 0], ["Co", "2c", 0.5, 0, 0.5], ["Co", "4j", 0, 0.1685, 0.5]], "relaxed_in": "r²SCAN", "before_relaxation": {"source": "a calculated one from the Alexandria database", "space_group": "Cmmm", "cell": {"a": 4.123, "b": 12.388, "c": 2.996}, "sites": [["Ti", "4i", 0, 0.3372, 0], ["Mn", "2a", 0, 0, 0], ["Co", "2c", 0.5, 0, 0.5], ["Co", "4j", 0, 0.1685, 0.5]]}}, "notes_on_the_results": {"notes": ["The crystal lies 6 meV per atom above another structure of this formula, one built by analogy with a form of Ti₂Co₃Ga, in space group P-3m1. That structure has a formation energy of −0.400 eV per atom and 12.8 Å³ per atom, and is listed with 12 atoms in its primitive cell. On its own mesh of k-points, that structure's gap is zero in r²SCAN."]}, "run_times": {"relaxation_and_ground_state": ["The learned potential PET-OMat, first guess at the structure, which DFT may not use (6 atoms): 8 s on 4 vCPUs (AMD EPYC).", "r²SCAN single point, 2 runs (6 atoms, spin-polarised): 22 s (120 k-points) and 31 s (384 k-points, light settings) on 4 vCPUs (AMD EPYC).", "r²SCAN single point (12 atoms, 192 k-points, spin-polarised, light settings): 2.2 min on 16 vCPUs (AMD EPYC).", "r²SCAN relaxation, 4 runs (spin-polarised, 6 steps): from 13 s (6 atoms, 486 k-points) to 32 s (12 atoms, 264 k-points) on 16 vCPUs (AMD EPYC), summing to 79 s.", "r²SCAN single point, 14 runs (spin-polarised): from 13 s (6 atoms, 384 k-points, light settings) to 88 s (12 atoms, 192 k-points, light settings) on 4 vCPUs (AMD EPYC), summing to 7.0 min.", "r²SCAN single point, 5 runs (spin-polarised): from 16 s (12 atoms, 192 k-points, light settings) to 31 s (24 atoms, 120 k-points, light settings) on 16 vCPUs (AMD EPYC), summing to 1.8 min.", "r²SCAN single point with band energies (6 atoms, 1,056 k-points, bands at 432 k-points, spin-polarised): 16 s on 16 vCPUs (AMD EPYC).", "Together these used 2.0 vCPU-hours."]}}